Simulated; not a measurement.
{"series": "Selective deposition: each inhibitor on bare Pt(111)", "what_changes": "the inhibitor", "about": "These values are gathered from the members' own records, and the series may have further members that aren't given here. A pair of members is compared in the methods that have both. The methods disagree on it if two put it in opposite orders, each by more than any stated margin, and it's otherwise too close to tell if one is within that margin. Signs are counted likewise. A percentage is null where the mean size is within the margin. Agreement between methods doesn't show that they're right.", "quantities": [{"quantity": "the whole molecule's adsorption energy, in eV", "methods_and_checks": ["Plane-wave PAW DFT on slabs in the DFT code. Learned potentials proposed the structures, r²SCAN+rVV10 converged them, and any other method is a single point on those. Energies have no zero-point terms. The fastest of the searched reactions is taken for each member, by transition-state theory at 250 °C and 10 Pa, so its sort can change along the series. No rate can exceed the gas's collisions with a site. A star marks what is bound to the surface, and an amorphous face is one small patch, whose sites may not be typical. A product can fall back until its by-product leaves, or until a further step uses it up, which is assumed to take a second. An H atom that splits off an arriving molecule on a metal is assumed not to return. This method's transition states missed our check against measurements: r²SCAN+rVV10 put 18 of 19, mostly of small molecules on silicon and metals, lower against the gas than experiments do, and was off by 0.38 eV on average (76% of their mean size, or 3.7 decades in a rate at 250 °C), and rev-vdW-DF2 by 0.30 eV (59%). A second check judged r²SCAN+rVV10's mean errors by pass marks that we fixed beforehand. Its measurements are mostly of small molecules, and its desorptions mostly of weakly bound ones, near 200 K. The 55 free-energy barriers to desorption from metals were 22% off, mostly too high, which passes, but is no better than guessing one value for all (rev-vdW-DF2 was 30% off, mostly too low, and misses). Without Au and Ag r²SCAN+rVV10's error is 32%, which would miss. The 31 on bare oxides and graphite were 18% off, which passes (rev-vdW-DF2 was 29% off, and misses). The 20 prefactors of desorption were 1.5 decades off, mostly too high, which only just passes, but is no better than guessing one value for all. The 16 free-energy barriers to a first reaction on metals were 26% off, mostly too low, which misses (rev-vdW-DF2 was 26% off, mostly too low, and misses). The 14 free-energy barriers to a layer's decomposition on metals were 51% off, mostly too high, which misses, and is no better than guessing one value for all (rev-vdW-DF2 was 50% off, and misses). The worst was four times too high, in a perfect layer that left its fragments no free site, and 3 more layers gave no value. The 10 chances that a precursor reacts at a collision were 4.2 decades off, too high in 8, which misses, and is no better than guessing one value for all (rev-vdW-DF2 was 4.0 decades off, too high in 8, and misses). About half of those references are our estimates from the dose that saturates a face, whereas the calculation is for its best site. The 12 chances that H₂ or CH₄ reacts at a collision with a metal were 1.6 decades off, too high in 12, which passes (rev-vdW-DF2 was 1.0 decades off, too high in 10, and passes). The 43 full layers' densities were 27% off, which misses. On metals the outcome was right for 42 of 43 molecules that react on heating, and 18 of 27 that leave whole, which misses. Another 5 of its slowest cases hadn't ended. No rate was checked for a precursor of Mo, Ru or Hf, on a native oxide, or for any precursor on a layer. These are calculated steps on ideal slabs, and no forecast of whether or where a film grows, even where the methods agree. A rule that we built on such steps called 22 of 50 published cases of selective deposition rightly (44%), where always saying “no selectivity” gets 25."], "members": [{"member": "AcOH [acetic acid]", "r²SCAN+rVV10": -0.87, "rev-vdW-DF2": -0.65, "optB88-vdW": -0.69}, {"member": "BuPO₃H₂ [butylphosphonic acid]", "r²SCAN+rVV10": -1.63, "rev-vdW-DF2": -1.27, "optB88-vdW": -1.41}, {"member": "BuSH [butanethiol]", "r²SCAN+rVV10": -1.99, "rev-vdW-DF2": -1.67, "optB88-vdW": -1.73}, {"member": "EtOH [ethanol]", "r²SCAN+rVV10": -0.83, "rev-vdW-DF2": -0.64, "optB88-vdW": -0.7}, {"member": "Hacac [acetylacetone (enol)]", "r²SCAN+rVV10": -1.52, "rev-vdW-DF2": -1.1, "optB88-vdW": -1.13}, {"member": "Si(nPr)(OMe)₃ [trimethoxy(propyl)silane]", "r²SCAN+rVV10": -1.49, "rev-vdW-DF2": -1.08, "optB88-vdW": -1.28}, {"member": "SiMe₂(NMe₂)₂ [bis(dimethylamino)dimethylsilane]", "r²SCAN+rVV10": -2.08, "rev-vdW-DF2": -1.58, "optB88-vdW": -1.67}, {"member": "SiMe₃(NMe₂) [(dimethylamino)trimethylsilane]", "r²SCAN+rVV10": -1.55, "rev-vdW-DF2": -1.2, "optB88-vdW": -1.31}, {"member": "aniline", "r²SCAN+rVV10": -2.67, "rev-vdW-DF2": -2.17, "optB88-vdW": -2.0}, {"member": "butanal", "r²SCAN+rVV10": -0.95, "rev-vdW-DF2": -0.64, "optB88-vdW": -0.68}, {"member": "hexyne [3-hexyne]", "r²SCAN+rVV10": -3.26, "rev-vdW-DF2": -2.85, "optB88-vdW": -2.79}, {"member": "pyridine", "r²SCAN+rVV10": -2.09, "rev-vdW-DF2": -1.61, "optB88-vdW": -1.42}], "agreement": {"margin": 0.03, "all methods": {"on_each_member's_sign": {"agree": 12, "disagree": 0}, "on_each_pair's_order": {"agree": 56, "disagree": 2, "too_close_to_tell": 8}}, "rev-vdW-DF2 against r²SCAN+rVV10": {"on_each_member's_sign": {"agree": 12, "disagree": 0}, "on_each_pair's_order": {"agree": 58, "disagree": 2, "too_close_to_tell": 6}, "mean_difference": 0.372, "mean_absolute_difference_as_percent_of_the_mean_size": 21.4, "mean_absolute_difference_in_changes_between_members_as_percent_of_their_mean_size": 14.2}, "optB88-vdW against r²SCAN+rVV10": {"on_each_member's_sign": {"agree": 12, "disagree": 0}, "on_each_pair's_order": {"agree": 56, "disagree": 2, "too_close_to_tell": 8}, "mean_difference": 0.343, "mean_absolute_difference_as_percent_of_the_mean_size": 19.7, "mean_absolute_difference_in_changes_between_members_as_percent_of_their_mean_size": 24.5}}}, {"quantity": "the energy of the fastest reaction's top, from the reactants, in eV", "methods_and_checks": ["Plane-wave PAW DFT on slabs in the DFT code. Learned potentials proposed the structures, r²SCAN+rVV10 converged them, and any other method is a single point on those. Energies have no zero-point terms. The fastest of the searched reactions is taken for each member, by transition-state theory at 250 °C and 10 Pa, so its sort can change along the series. No rate can exceed the gas's collisions with a site. A star marks what is bound to the surface, and an amorphous face is one small patch, whose sites may not be typical. A product can fall back until its by-product leaves, or until a further step uses it up, which is assumed to take a second. An H atom that splits off an arriving molecule on a metal is assumed not to return. This method's transition states missed our check against measurements: r²SCAN+rVV10 put 18 of 19, mostly of small molecules on silicon and metals, lower against the gas than experiments do, and was off by 0.38 eV on average (76% of their mean size, or 3.7 decades in a rate at 250 °C), and rev-vdW-DF2 by 0.30 eV (59%). A second check judged r²SCAN+rVV10's mean errors by pass marks that we fixed beforehand. Its measurements are mostly of small molecules, and its desorptions mostly of weakly bound ones, near 200 K. The 55 free-energy barriers to desorption from metals were 22% off, mostly too high, which passes, but is no better than guessing one value for all (rev-vdW-DF2 was 30% off, mostly too low, and misses). Without Au and Ag r²SCAN+rVV10's error is 32%, which would miss. The 31 on bare oxides and graphite were 18% off, which passes (rev-vdW-DF2 was 29% off, and misses). The 20 prefactors of desorption were 1.5 decades off, mostly too high, which only just passes, but is no better than guessing one value for all. The 16 free-energy barriers to a first reaction on metals were 26% off, mostly too low, which misses (rev-vdW-DF2 was 26% off, mostly too low, and misses). The 14 free-energy barriers to a layer's decomposition on metals were 51% off, mostly too high, which misses, and is no better than guessing one value for all (rev-vdW-DF2 was 50% off, and misses). The worst was four times too high, in a perfect layer that left its fragments no free site, and 3 more layers gave no value. The 10 chances that a precursor reacts at a collision were 4.2 decades off, too high in 8, which misses, and is no better than guessing one value for all (rev-vdW-DF2 was 4.0 decades off, too high in 8, and misses). About half of those references are our estimates from the dose that saturates a face, whereas the calculation is for its best site. The 12 chances that H₂ or CH₄ reacts at a collision with a metal were 1.6 decades off, too high in 12, which passes (rev-vdW-DF2 was 1.0 decades off, too high in 10, and passes). The 43 full layers' densities were 27% off, which misses. On metals the outcome was right for 42 of 43 molecules that react on heating, and 18 of 27 that leave whole, which misses. Another 5 of its slowest cases hadn't ended. No rate was checked for a precursor of Mo, Ru or Hf, on a native oxide, or for any precursor on a layer. These are calculated steps on ideal slabs, and no forecast of whether or where a film grows, even where the methods agree. A rule that we built on such steps called 22 of 50 published cases of selective deposition rightly (44%), where always saying “no selectivity” gets 25."], "members": [{"member": "AcOH [acetic acid]", "note": "AcOH → OAc* + H*, by O–H scission.", "r²SCAN+rVV10": -0.28, "rev-vdW-DF2": -0.05, "optB88-vdW": -0.1}, {"member": "BuPO₃H₂ [butylphosphonic acid]", "note": "BuPO₃H₂ → O₂P(OH)Bu* + H*, by O–H scission.", "r²SCAN+rVV10": -0.97, "rev-vdW-DF2": -0.59, "optB88-vdW": -0.72}, {"member": "BuSH [butanethiol]", "note": "BuSH → SBu* + H*, by S–H scission.", "r²SCAN+rVV10": -1.79, "rev-vdW-DF2": -1.48, "optB88-vdW": -1.53}, {"member": "EtOH [ethanol]", "note": "EtOH → C₂H₅O* + H*, by C–H scission.", "r²SCAN+rVV10": -0.25, "rev-vdW-DF2": -0.06, "optB88-vdW": -0.04}, {"member": "Hacac [acetylacetone (enol)]", "note": "Hacac → acac* + H*, by O–H scission.", "r²SCAN+rVV10": -0.78, "rev-vdW-DF2": -0.43, "optB88-vdW": -0.5}, {"member": "Si(nPr)(OMe)₃ [trimethoxy(propyl)silane]", "note": "Si(nPr)(OMe)₃ → C₆H₁₅O₃Si* + H*, by C–H scission.", "r²SCAN+rVV10": -0.75, "rev-vdW-DF2": -0.26, "optB88-vdW": -0.33}, {"member": "SiMe₂(NMe₂)₂ [bis(dimethylamino)dimethylsilane]", "note": "SiMe₂(NMe₂)₂ → C₆H₁₇N₂Si* + H*, by C–H scission.", "r²SCAN+rVV10": -1.48, "rev-vdW-DF2": -0.93, "optB88-vdW": -0.9}, {"member": "SiMe₃(NMe₂) [(dimethylamino)trimethylsilane]", "note": "SiMe₃(NMe₂) → C₅H₁₄NSi* + H*, by C–H scission.", "r²SCAN+rVV10": -1.02, "rev-vdW-DF2": -0.59, "optB88-vdW": -0.58}, {"member": "aniline", "note": "aniline → NHPh* + H*, by N–H scission.", "r²SCAN+rVV10": -1.59, "rev-vdW-DF2": -1.11, "optB88-vdW": -0.86}, {"member": "butanal", "note": "butanal → C₄H₇O* + H*, by C–H scission.", "r²SCAN+rVV10": -0.83, "rev-vdW-DF2": -0.53, "optB88-vdW": -0.54}, {"member": "hexyne [3-hexyne]", "note": "hexyne → C₆H₉* + H*, by C–H scission.", "r²SCAN+rVV10": -2.42, "rev-vdW-DF2": -1.95, "optB88-vdW": -1.77}, {"member": "pyridine", "note": "pyridine → C₅H₄N* + H*, by C–H scission.", "r²SCAN+rVV10": -1.03, "rev-vdW-DF2": -0.76, "optB88-vdW": -0.71}], "agreement": {"margin": 0.03, "all methods": {"on_each_member's_sign": {"agree": 12, "disagree": 0}, "on_each_pair's_order": {"agree": 60, "disagree": 2, "too_close_to_tell": 4}}, "rev-vdW-DF2 against r²SCAN+rVV10": {"on_each_member's_sign": {"agree": 12, "disagree": 0}, "on_each_pair's_order": {"agree": 62, "disagree": 0, "too_close_to_tell": 4}, "mean_difference": 0.371, "mean_absolute_difference_as_percent_of_the_mean_size": 33.7, "mean_absolute_difference_in_changes_between_members_as_percent_of_their_mean_size": 19.0}, "optB88-vdW against r²SCAN+rVV10": {"on_each_member's_sign": {"agree": 12, "disagree": 0}, "on_each_pair's_order": {"agree": 60, "disagree": 2, "too_close_to_tell": 4}, "mean_difference": 0.384, "mean_absolute_difference_as_percent_of_the_mean_size": 35.0, "mean_absolute_difference_in_changes_between_members_as_percent_of_their_mean_size": 28.8}}}, {"quantity": "the fastest reaction's barrier from the bound molecule, in eV", "methods_and_checks": ["Plane-wave PAW DFT on slabs in the DFT code. Learned potentials proposed the structures, r²SCAN+rVV10 converged them, and any other method is a single point on those. Energies have no zero-point terms. The fastest of the searched reactions is taken for each member, by transition-state theory at 250 °C and 10 Pa, so its sort can change along the series. No rate can exceed the gas's collisions with a site. A star marks what is bound to the surface, and an amorphous face is one small patch, whose sites may not be typical. A product can fall back until its by-product leaves, or until a further step uses it up, which is assumed to take a second. An H atom that splits off an arriving molecule on a metal is assumed not to return. This method's transition states missed our check against measurements: r²SCAN+rVV10 put 18 of 19, mostly of small molecules on silicon and metals, lower against the gas than experiments do, and was off by 0.38 eV on average (76% of their mean size, or 3.7 decades in a rate at 250 °C), and rev-vdW-DF2 by 0.30 eV (59%). A second check judged r²SCAN+rVV10's mean errors by pass marks that we fixed beforehand. Its measurements are mostly of small molecules, and its desorptions mostly of weakly bound ones, near 200 K. The 55 free-energy barriers to desorption from metals were 22% off, mostly too high, which passes, but is no better than guessing one value for all (rev-vdW-DF2 was 30% off, mostly too low, and misses). Without Au and Ag r²SCAN+rVV10's error is 32%, which would miss. The 31 on bare oxides and graphite were 18% off, which passes (rev-vdW-DF2 was 29% off, and misses). The 20 prefactors of desorption were 1.5 decades off, mostly too high, which only just passes, but is no better than guessing one value for all. The 16 free-energy barriers to a first reaction on metals were 26% off, mostly too low, which misses (rev-vdW-DF2 was 26% off, mostly too low, and misses). The 14 free-energy barriers to a layer's decomposition on metals were 51% off, mostly too high, which misses, and is no better than guessing one value for all (rev-vdW-DF2 was 50% off, and misses). The worst was four times too high, in a perfect layer that left its fragments no free site, and 3 more layers gave no value. The 10 chances that a precursor reacts at a collision were 4.2 decades off, too high in 8, which misses, and is no better than guessing one value for all (rev-vdW-DF2 was 4.0 decades off, too high in 8, and misses). About half of those references are our estimates from the dose that saturates a face, whereas the calculation is for its best site. The 12 chances that H₂ or CH₄ reacts at a collision with a metal were 1.6 decades off, too high in 12, which passes (rev-vdW-DF2 was 1.0 decades off, too high in 10, and passes). The 43 full layers' densities were 27% off, which misses. On metals the outcome was right for 42 of 43 molecules that react on heating, and 18 of 27 that leave whole, which misses. Another 5 of its slowest cases hadn't ended. No rate was checked for a precursor of Mo, Ru or Hf, on a native oxide, or for any precursor on a layer. These are calculated steps on ideal slabs, and no forecast of whether or where a film grows, even where the methods agree. A rule that we built on such steps called 22 of 50 published cases of selective deposition rightly (44%), where always saying “no selectivity” gets 25."], "members": [{"member": "AcOH [acetic acid]", "note": "AcOH → OAc* + H*, by O–H scission.", "r²SCAN+rVV10": 0.6, "rev-vdW-DF2": 0.6, "optB88-vdW": 0.59}, {"member": "BuPO₃H₂ [butylphosphonic acid]", "note": "BuPO₃H₂ → O₂P(OH)Bu* + H*, by O–H scission.", "r²SCAN+rVV10": 0.66, "rev-vdW-DF2": 0.68, "optB88-vdW": 0.69}, {"member": "BuSH [butanethiol]", "note": "BuSH → SBu* + H*, by S–H scission.", "r²SCAN+rVV10": 0.2, "rev-vdW-DF2": 0.19, "optB88-vdW": 0.2}, {"member": "EtOH [ethanol]", "note": "EtOH → C₂H₅O* + H*, by C–H scission.", "r²SCAN+rVV10": 0.58, "rev-vdW-DF2": 0.58, "optB88-vdW": 0.66}, {"member": "Hacac [acetylacetone (enol)]", "note": "Hacac → acac* + H*, by O–H scission.", "r²SCAN+rVV10": 0.74, "rev-vdW-DF2": 0.67, "optB88-vdW": 0.62}, {"member": "Si(nPr)(OMe)₃ [trimethoxy(propyl)silane]", "note": "Si(nPr)(OMe)₃ → C₆H₁₅O₃Si* + H*, by C–H scission.", "r²SCAN+rVV10": 0.74, "rev-vdW-DF2": 0.82, "optB88-vdW": 0.94}, {"member": "SiMe₂(NMe₂)₂ [bis(dimethylamino)dimethylsilane]", "note": "SiMe₂(NMe₂)₂ → C₆H₁₇N₂Si* + H*, by C–H scission.", "r²SCAN+rVV10": 0.6, "rev-vdW-DF2": 0.65, "optB88-vdW": 0.77}, {"member": "SiMe₃(NMe₂) [(dimethylamino)trimethylsilane]", "note": "SiMe₃(NMe₂) → C₅H₁₄NSi* + H*, by C–H scission.", "r²SCAN+rVV10": 0.53, "rev-vdW-DF2": 0.61, "optB88-vdW": 0.73}, {"member": "aniline", "note": "aniline → NHPh* + H*, by N–H scission.", "r²SCAN+rVV10": 1.08, "rev-vdW-DF2": 1.06, "optB88-vdW": 1.14}, {"member": "butanal", "note": "butanal → C₄H₇O* + H*, by C–H scission.", "r²SCAN+rVV10": 0.12, "rev-vdW-DF2": 0.11, "optB88-vdW": 0.15}, {"member": "hexyne [3-hexyne]", "note": "hexyne → C₆H₉* + H*, by C–H scission.", "r²SCAN+rVV10": 0.84, "rev-vdW-DF2": 0.89, "optB88-vdW": 1.02}, {"member": "pyridine", "note": "pyridine → C₅H₄N* + H*, by C–H scission.", "r²SCAN+rVV10": 1.06, "rev-vdW-DF2": 0.85, "optB88-vdW": 0.71}], "agreement": {"margin": 0.03, "all methods": {"on_each_member's_sign": {"agree": 12, "disagree": 0}, "on_each_pair's_order": {"agree": 46, "disagree": 11, "too_close_to_tell": 9}}, "rev-vdW-DF2 against r²SCAN+rVV10": {"on_each_member's_sign": {"agree": 12, "disagree": 0}, "on_each_pair's_order": {"agree": 54, "disagree": 1, "too_close_to_tell": 11}, "mean_difference": -0.00333, "mean_absolute_difference_as_percent_of_the_mean_size": 7.7, "mean_absolute_difference_in_changes_between_members_as_percent_of_their_mean_size": 24.9}, "optB88-vdW against r²SCAN+rVV10": {"on_each_member's_sign": {"agree": 12, "disagree": 0}, "on_each_pair's_order": {"agree": 46, "disagree": 11, "too_close_to_tell": 9}, "mean_difference": 0.0392, "mean_absolute_difference_as_percent_of_the_mean_size": 18.5, "mean_absolute_difference_in_changes_between_members_as_percent_of_their_mean_size": 51.9}}}, {"quantity": "the fastest reaction's effective free-energy barrier G at 250 °C and 10 Pa, in eV, such that its rate for a site is (kT/h) exp(−G/kT)", "methods_and_checks": ["Plane-wave PAW DFT on slabs in the DFT code. Learned potentials proposed the structures, r²SCAN+rVV10 converged them, and any other method is a single point on those. Energies have no zero-point terms. The fastest of the searched reactions is taken for each member, by transition-state theory at 250 °C and 10 Pa, so its sort can change along the series. No rate can exceed the gas's collisions with a site. A star marks what is bound to the surface, and an amorphous face is one small patch, whose sites may not be typical. A product can fall back until its by-product leaves, or until a further step uses it up, which is assumed to take a second. An H atom that splits off an arriving molecule on a metal is assumed not to return. This method's transition states missed our check against measurements: r²SCAN+rVV10 put 18 of 19, mostly of small molecules on silicon and metals, lower against the gas than experiments do, and was off by 0.38 eV on average (76% of their mean size, or 3.7 decades in a rate at 250 °C), and rev-vdW-DF2 by 0.30 eV (59%). A second check judged r²SCAN+rVV10's mean errors by pass marks that we fixed beforehand. Its measurements are mostly of small molecules, and its desorptions mostly of weakly bound ones, near 200 K. The 55 free-energy barriers to desorption from metals were 22% off, mostly too high, which passes, but is no better than guessing one value for all (rev-vdW-DF2 was 30% off, mostly too low, and misses). Without Au and Ag r²SCAN+rVV10's error is 32%, which would miss. The 31 on bare oxides and graphite were 18% off, which passes (rev-vdW-DF2 was 29% off, and misses). The 20 prefactors of desorption were 1.5 decades off, mostly too high, which only just passes, but is no better than guessing one value for all. The 16 free-energy barriers to a first reaction on metals were 26% off, mostly too low, which misses (rev-vdW-DF2 was 26% off, mostly too low, and misses). The 14 free-energy barriers to a layer's decomposition on metals were 51% off, mostly too high, which misses, and is no better than guessing one value for all (rev-vdW-DF2 was 50% off, and misses). The worst was four times too high, in a perfect layer that left its fragments no free site, and 3 more layers gave no value. The 10 chances that a precursor reacts at a collision were 4.2 decades off, too high in 8, which misses, and is no better than guessing one value for all (rev-vdW-DF2 was 4.0 decades off, too high in 8, and misses). About half of those references are our estimates from the dose that saturates a face, whereas the calculation is for its best site. The 12 chances that H₂ or CH₄ reacts at a collision with a metal were 1.6 decades off, too high in 12, which passes (rev-vdW-DF2 was 1.0 decades off, too high in 10, and passes). The 43 full layers' densities were 27% off, which misses. On metals the outcome was right for 42 of 43 molecules that react on heating, and 18 of 27 that leave whole, which misses. Another 5 of its slowest cases hadn't ended. No rate was checked for a precursor of Mo, Ru or Hf, on a native oxide, or for any precursor on a layer. These are calculated steps on ideal slabs, and no forecast of whether or where a film grows, even where the methods agree. A rule that we built on such steps called 22 of 50 published cases of selective deposition rightly (44%), where always saying “no selectivity” gets 25."], "members": [{"member": "AcOH [acetic acid]", "note": "AcOH → OAc* + H*, by O–H scission. In r²SCAN+rVV10 that rate is 10^3.5 s⁻¹. By r²SCAN+rVV10 at 250 °C its H could return within a second, so its rate holds only if that H is carried off.", "r²SCAN+rVV10": 0.99, "rev-vdW-DF2": 1.21, "optB88-vdW": 1.16}, {"member": "BuPO₃H₂ [butylphosphonic acid]", "note": "BuPO₃H₂ → O₂P(OH)Bu* + H*, by O–H scission. In r²SCAN+rVV10 that rate is 10^4.3 s⁻¹. By r²SCAN+rVV10 at 250 °C its H could return within a second, so its rate holds only if that H is carried off.", "r²SCAN+rVV10": 0.91, "rev-vdW-DF2": 0.93, "optB88-vdW": 0.91}, {"member": "BuSH [butanethiol]", "note": "BuSH → SBu* + H*, by S–H scission. In r²SCAN+rVV10 that rate is 10^4.4 s⁻¹. Even unreacted, the molecule stays bound for over a second.", "r²SCAN+rVV10": 0.9, "rev-vdW-DF2": 0.9, "optB88-vdW": 0.9}, {"member": "EtOH [ethanol]", "note": "EtOH → C₂H₅O* + H*, by C–H scission. In r²SCAN+rVV10 that rate is 10^3.9 s⁻¹. By r²SCAN+rVV10 at 250 °C its H could return within a second, so its rate holds only if that H is carried off.", "r²SCAN+rVV10": 0.94, "rev-vdW-DF2": 1.12, "optB88-vdW": 1.15}, {"member": "Hacac [acetylacetone (enol)]", "note": "Hacac → acac* + H*, by O–H scission. In r²SCAN+rVV10 that rate is 10^4.4 s⁻¹. By r²SCAN+rVV10 at 250 °C its H could return within a second, so its rate holds only if that H is carried off.", "r²SCAN+rVV10": 0.9, "rev-vdW-DF2": 0.93, "optB88-vdW": 0.91}, {"member": "Si(nPr)(OMe)₃ [trimethoxy(propyl)silane]", "note": "Si(nPr)(OMe)₃ → C₆H₁₅O₃Si* + H*, by C–H scission. In r²SCAN+rVV10 that rate is 10^4.2 s⁻¹. By r²SCAN+rVV10 at 250 °C its H could return within a second, so its rate holds only if that H is carried off.", "r²SCAN+rVV10": 0.92, "rev-vdW-DF2": 1.32, "optB88-vdW": 1.25}, {"member": "SiMe₂(NMe₂)₂ [bis(dimethylamino)dimethylsilane]", "note": "SiMe₂(NMe₂)₂ → C₆H₁₇N₂Si* + H*, by C–H scission. In r²SCAN+rVV10 that rate is 10^4.3 s⁻¹. By r²SCAN+rVV10 at 250 °C its H could return within a second, so its rate holds only if that H is carried off.", "r²SCAN+rVV10": 0.91, "rev-vdW-DF2": 0.92, "optB88-vdW": 0.92}, {"member": "SiMe₃(NMe₂) [(dimethylamino)trimethylsilane]", "note": "SiMe₃(NMe₂) → C₅H₁₄NSi* + H*, by C–H scission. In r²SCAN+rVV10 that rate is 10^4.3 s⁻¹. By r²SCAN+rVV10 at 250 °C its H could return within a second, so its rate holds only if that H is carried off.", "r²SCAN+rVV10": 0.9, "rev-vdW-DF2": 1.01, "optB88-vdW": 1.01}, {"member": "aniline", "note": "aniline → NHPh* + H*, by N–H scission. In r²SCAN+rVV10 that rate is 10^3.8 s⁻¹. By r²SCAN+rVV10 at 250 °C its H could return within a second, so its rate holds only if that H is carried off. Even unreacted, the molecule stays bound for over a second.", "r²SCAN+rVV10": 0.95, "rev-vdW-DF2": 0.94, "optB88-vdW": 1.01}, {"member": "butanal", "note": "butanal → C₄H₇O* + H*, by C–H scission. In r²SCAN+rVV10 that rate is 10^4.4 s⁻¹.", "r²SCAN+rVV10": 0.89, "rev-vdW-DF2": 0.98, "optB88-vdW": 0.98}, {"member": "hexyne [3-hexyne]", "note": "hexyne → C₆H₉* + H*, by C–H scission. In r²SCAN+rVV10 that rate is 10^4.4 s⁻¹. By r²SCAN+rVV10 at 250 °C its H could return within a second, so its rate holds only if that H is carried off. Even unreacted, the molecule stays bound for over a second.", "r²SCAN+rVV10": 0.9, "rev-vdW-DF2": 0.9, "optB88-vdW": 0.94}, {"member": "pyridine", "note": "pyridine → C₅H₄N* + H*, by C–H scission. In r²SCAN+rVV10 that rate is 10^4.3 s⁻¹. By r²SCAN+rVV10 at 250 °C its H could return within a second, so its rate holds only if that H is carried off. Even unreacted, the molecule stays bound for over a second.", "r²SCAN+rVV10": 0.9, "rev-vdW-DF2": 0.9, "optB88-vdW": 0.9}], "agreement": {"margin": 0.05, "all methods": {"on_each_member's_sign": {"agree": 12, "disagree": 0}, "on_each_pair's_order": {"agree": 8, "disagree": 1, "too_close_to_tell": 57}}, "rev-vdW-DF2 against r²SCAN+rVV10": {"on_each_member's_sign": {"agree": 12, "disagree": 0}, "on_each_pair's_order": {"agree": 8, "disagree": 1, "too_close_to_tell": 57}, "mean_difference": 0.0875, "mean_absolute_difference_as_percent_of_the_mean_size": 9.7, "mean_absolute_difference_in_changes_between_members_as_percent_of_their_mean_size": null}, "optB88-vdW against r²SCAN+rVV10": {"on_each_member's_sign": {"agree": 12, "disagree": 0}, "on_each_pair's_order": {"agree": 8, "disagree": 1, "too_close_to_tell": 57}, "mean_difference": 0.0858, "mean_absolute_difference_as_percent_of_the_mean_size": 9.4, "mean_absolute_difference_in_changes_between_members_as_percent_of_their_mean_size": null}}}]}